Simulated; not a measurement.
{"formula": "Pt2Ag2B", "space_group": "P4/mbm", "property": "relaxed structure and formation energy", "method": {"name": "r²SCAN", "program": "our DFT code", "known_error": "On alloys and other crystals with few anions or none in our tests, it missed measured formation enthalpies by 0.05 eV per atom and volumes by 1.5% on average. Its competing phases and elements may have used any of our builds. Put on one zero, their energies agreed within 0.13 meV per atom in nine of ten, but about one magnetic run in fifty ended in another state."}, "notes": ["A learned potential took the relaxation's first steps, and DFT finished it. No distortion of lower symmetry was looked for, except any that an order of spins or orbitals brings, so the crystal may be unstable against one.", "The values with spin–orbit coupling rest on a further run, with no atom moved. All the others leave it out. In our tests on six compounds, our DFT code and VASP differed by 0.01 eV per atom on average in the coupling's effect on the formation energy.", "The hull is built from a list of measured and predicted phases of these elements, in the same method. Most of those were relaxed by a learned potential and then loosely by DFT, which in a few left the potential's cell as it was.", "In our tests the cohesive energies of 22 transition metals missed by 0.4 eV per atom on average, and a compound carries its elements' errors in proportion.", "The states at the Fermi level are averaged over about 0.1 eV.", "The formation energy is relative to fcc Pt, fcc Ag and α-rhombohedral B.", "Our list of phases has no other structure of this formula, so none was compared."], "structure": {"cell": {"a": 5.591, "c": 4.9}, "sites": [["Pt", "4g", 0.1655, 0.6655, 0], ["Ag", "4h", 0.3286, 0.8286, 0.5], ["B", "2a", 0, 0, 0]], "relaxed_in": "r²SCAN", "before_relaxation": {"source": "a calculated one from the Open Quantum Materials Database", "space_group": "P4/mbm", "cell": {"a": 5.629, "c": 4.944}, "sites": [["Pt", "4g", 0.1656, 0.6656, 0], ["Ag", "4h", 0.3283, 0.8283, 0.5], ["B", "2a", 0, 0, 0]]}}, "values": {"formation_energy_eV_per_atom": -0.189, "energy_above_hull_meV_per_atom": 0, "cohesive_energy_eV_per_atom": 4.85, "band_gap_eV": 0.0, "states_at_fermi_level_per_eV_per_atom": 0.13, "unenhanced_sommerfeld_coefficient_mJ_per_K2_per_mol_of_atoms": 0.31, "density_g_per_cm3": 13.37, "volume_Å3_per_atom": 15.32, "magnetic_order": "none", "formation_energy_with_spin_orbit_eV_per_atom": -0.169, "band_gap_with_spin_orbit_eV": 0.0, "states_at_fermi_level_with_spin_orbit_per_eV_per_atom": 0.14, "dimensions_of_bonding": 3, "is_polar": false, "nearest_neighbours_Å": {"Pt–B": 2.09, "Ag–Ag": 2.71}, "neighbours": {"Pt": "2 B at 2.09 Å (143° apart), 5 Pt (1 at 2.62 and 4 at 2.95 Å) and 6 Ag (2 at 2.77 and 4 at 3.09 Å)", "Ag": "5 Ag (1 at 2.71 and 4 at 2.93 Å) and 6 Pt (2 at 2.77 and 4 at 3.09 Å)", "B": "4 Pt at 2.09 Å [BPt₄ square]"}, "lowest_mixture_of_other_formulas": [{"formula": "Pt3AgB", "space_group": "C2/m", "share_of_atoms": 0.667, "formation_energy_eV_per_atom": -0.258, "structure_is_from": "OQMD"}, {"formula": "Ag", "share_of_atoms": 0.267}, {"formula": "B", "share_of_atoms": 0.067}], "energy_above_that_mixture_meV_per_atom": -17}, "notes_on_the_results": {"notes": ["No lower state came from starting with parallel spins."]}, "run_times": {"relaxation_and_ground_state": ["The learned potential PET-MAD, first guess at the structure, which DFT may not use (10 atoms): 13 s on 4 vCPUs (AMD EPYC).", "Our DFT code, r²SCAN single point, 5 runs (10 atoms): from 6 s (200 k-points, light settings) to 13 s (588 k-points) on 4 vCPUs (AMD EPYC), summing to 48 s.", "Our DFT code, r²SCAN relaxation (10 atoms, 250 k-points, 5 steps): 16 s on 4 vCPUs (AMD EPYC).", "Our DFT code, r²SCAN single point with band energies (10 atoms, 288 k-points, bands at 153 k-points): 8 s on 16 vCPUs (AMD EPYC).", "Our DFT code, r²SCAN single point with density of states (10 atoms, 128 k-points, 1,024-point k-mesh for the density of states): 15 s on 4 vCPUs (AMD EPYC).", "Our DFT code, r²SCAN+SOC single point with density of states (10 atoms, 128 k-points, 1,024-point k-mesh for the density of states): 17 s on 16 vCPUs (AMD EPYC).", "Together these used 13 vCPU-minutes."]}}